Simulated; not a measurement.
{"formula": "KBeGaBr4", "space_group": "P2_1/m", "property": "band gap", "method": {"name": "HSE06, without phonons or spin–orbit coupling, but for the values that name the coupling", "program": "dft"}, "notes": ["HSE06's band edges were sought on its k-mesh, at points where the ground state's bands lie at or near their edges, and where its own levels pointed to a narrower gap. So a place that symmetry doesn't fix is usually taken from those bands, and is only rough.", "Coordinates of k are in the reciprocal axes of the conventional cell."], "structure": {"cell": {"a": 6.716, "b": 7.014, "c": 8.988, "beta": 108.52}, "sites": [["K", "2e", 0.2046, 0.25, 0.032], ["Be", "2e", 0.8048, 0.25, 0.2233], ["Ga", "2e", 0.271, 0.25, 0.5612], ["Br", "2e", 0.5839, 0.25, 0.3544], ["Br", "2e", 0.6605, 0.25, 0.968], ["Br", "4f", 0.0175, 0.0037, 0.2912]], "relaxed_in": "r²SCAN+rVV10", "starting_structure": "a calculated one from the Alexandria database"}, "values": {"band_gap_eV": 4.64, "gap_type": "indirect", "valence_top_at": "near k = (0, 0.42, 0.5)", "conduction_bottom_at": "zone-boundary point k = (0, 0, 0.5)", "least_direct_gap_eV": 4.87, "least_direct_gap_at": "near k = (0.04, 0, 0.39)", "band_gap_with_spin_orbit_eV": 4.6}, "ground_state": {"method": "r²SCAN+rVV10", "program": "dft", "energy_above_hull_meV_per_atom": 56, "band_gap_eV": 4.11, "magnetic_order": "none"}, "notes_on_the_results": {"notes": ["The gap with spin–orbit coupling is HSE06's, less the 0.04 eV that the coupling takes from the gap in r²SCAN on this structure."], "on_the_method": {"known_error": "In our tests on ten ionic halides to which it gave 4 to 6 eV, HSE06 was 1.1 to 2.6 eV narrower than the measured band gap."}}, "run_times": {"this_property": ["HSE06 single point with band energies (14 atoms, 18 k-points, bands at 10 k-points): 13 s on 16 vCPUs (Intel Xeon).", "r²SCAN single point, 2 runs (14 atoms): 13 s (24 k-points) and 25 s (96 k-points) on 4 vCPUs (Intel Xeon).", "r²SCAN single point with band energies, 3 runs (14 atoms, 24 k-points): from 10 s (bands at 86 k-points) to 17 s (bands at 37 k-points) on 16 vCPUs (Intel Xeon), summing to 39 s.", "r²SCAN+SOC single point with band energies (14 atoms, 24 k-points, with a search for the band edges over many further k-points): 17 s on 16 vCPUs (Intel Xeon).", "Together these used 21 vCPU-minutes.", "Of these, the runs added for a study of the band edges with spin–orbit coupling (methods run: r²SCAN, r²SCAN+SOC) used 17 vCPU-minutes.", "A calculation may also rest on runs that weren't added for it."]}}